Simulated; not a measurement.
{"formula": "HfTi2Fe3", "space_group": "P4/mmm", "property": "Bader charges", "method": {"name": "r²SCAN, with Bader's analysis of the density", "program": "our DFT code", "known_error": "In our tests on over 100 crystals, our DFT code's and VASP's mean charges of an element differed by 0.01 e in the median, and by about 0.3 e at most, in perchlorates, where our DFT code's match a calculation with all the electrons."}, "notes": ["Sites are numbered by element in the order of the structure's list, and are given only where an element's atoms differ by 0.05 e or more.", "A Bader charge is not an oxidation state: in a salt it's usually smaller, and in an alloy it also counts how the atoms share the space.", "Our own script averages the atoms' charges, and gives any maximum of the density on a bond between two like atoms of a non-metal or metalloid to those atoms.", "Electrons between the atoms, as in an electride, count as an atom's unless the density has a maximum there.", "The values leave out spin–orbit coupling.", "The remaining notes are on the crystal's structure and ground state.", "r²SCAN puts the magnetic metals Cr, Fe and Co too low in energy beside many of their compounds, so one that has been made can seem unstable, most of all where that element is among its competing phases.", "r²SCAN can give a metal moments that are too large, or that the real one lacks, and can choose the wrong order."], "caution": "The crystal's structure or ground state is in some doubt; see the notes after the results.", "structure": {"cell": {"a": 3.012, "c": 9.006}, "sites": [["Hf", "1a", 0, 0, 0], ["Ti", "2g", 0, 0, 0.3387], ["Fe", "1d", 0.5, 0.5, 0.5], ["Fe", "2h", 0.5, 0.5, 0.1782]], "relaxed_in": "r²SCAN", "starting_structure": "a calculated one from the Alexandria database"}, "values": {"mean_charges_e": {"Hf": 1.29, "Ti": 1.29, "Fe": -1.29}, "charges_of_unlike_sites_e": {"Fe1": -1.25, "Fe2": -1.32}, "mean_basin_volumes_Å3": {"Hf": 13.1, "Ti": 9.7, "Fe": 16.4}}, "ground_state": {"method": "r²SCAN", "program": "our DFT code", "energy_above_hull_meV_per_atom": 54, "magnetic_order": "antiferromagnetic", "kind_of_order_is_decided_in_this_method": false}, "notes_on_the_results": {"notes": ["The remaining notes are on the crystal's structure and ground state.", "The magnetic order is undecided, since the lowest states are too close to rank with confidence."]}, "run_times": {"this_property": ["Our DFT code, r²SCAN single point with Bader charges, 2 runs (12 atoms, 512 k-points, spin-polarised): 51 to 87 s each on 16 vCPUs (AMD EPYC)."]}}